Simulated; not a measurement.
{"formula": "Ti2Co7", "space_group": "Fmmm", "property": "magnetocrystalline anisotropy and orbital moments", "method": {"name": "r²SCAN with spin–orbit coupling, in the projected form, by second variation, summed by tetrahedra, without the spins' canting", "program": "dft", "known_error": "On 20 ferromagnetic metals in our tests, given their measured structures and orders, it had the measured easy direction for 16 and the anisotropy constant within a factor of two for 10, but another order can reverse its sign. r²SCAN has no unique form for spins that can tilt. On 60 random magnets with small cells, in the DFT code but with smearing, older PAW data and coarser k-meshes, the spin–orbit part in its multicollinear form, which we trust less, differed from the projected form's by a median of 21%, and had the other sign for 6."}, "notes": ["The anisotropy field is 2K/M, the magnetic hardness is √(K/μ₀M²), and the bound on the energy product is for a coercivity as large as that field.", "The anisotropy is for 0 K, and includes the dipolar energy. We haven't tested the orbital moments against measurements.", "An element's sites are numbered as they come in the structure.", "The remaining notes are on the crystal's structure and ground state.", "r²SCAN puts the magnetic metals Cr, Fe and Co too low in energy beside many of their compounds, so one that has been made can seem unstable, most of all where that element is among its competing phases.", "r²SCAN can give a metal moments that are too large, or that the real one lacks, and can choose the wrong order."], "values": {"anisotropy_constant_MJ_per_m3": 1.17, "anisotropy_energy_meV_per_magnetic_atom": 0.11, "easy_axis": "c", "hard_axis": "b", "direction_is_clear_of_the_k_point_error": true, "anisotropy_field_T": 2.9, "magnetic_hardness_parameter": 1.19, "bound_on_the_energy_product_kJ_per_m3": 207, "spin_magnetisation_T": 1.02, "orbital_moments_μB": {"spins along c": {"Ti": -0.027, "Co1": 0.075, "Co2": 0.076, "Co3": 0.08}, "spins along a": {"Ti": -0.029, "Co1": 0.074, "Co2": 0.071, "Co3": 0.073}}}, "structure": {"cell": {"a": 4.444, "b": 8.275, "c": 11.731}, "sites": [["Ti", "8i", 0, 0, 0.3625], ["Co", "4a", 0, 0, 0], ["Co", "8e", 0.25, 0.25, 0], ["Co", "16m", 0, 0.1606, 0.1755]], "relaxed_in": "r²SCAN", "starting_structure": "a guess, made by putting other elements into another crystal's structure, and relaxing or resizing it with learned potentials"}, "ground_state": {"method": "r²SCAN", "program": "dft", "energy_above_hull_meV_per_atom": 32, "magnetic_order": "ferrimagnetic"}, "notes_on_the_results": {"notes": ["Spin–orbit coupling is added to the collinear state by second variation. In r²SCAN the spin moments within atomic spheres are Ti −0.63, Co1 1.60, Co2 1.81, Co3 1.70 μB. The magnetic atoms are taken to be those of Co1, Co2 and Co3.", "The easiest direction is c. Spins along a cost 0.113 meV per magnetic atom more, and along b, the hardest, 0.121. The barrier between the first two is K = 1.17 MJ/m³, to within about 0.03 from the k-points and how they are summed.", "In meV per magnetic atom, the energy along a less that along c is made of +0.108 from spin–orbit coupling in second variation with smearing, −0.004 from removing the smearing and +0.009 from the dipolar fields between the atoms (without a sample's shape). Half the change in each element's spin–orbit energy is Ti −0.001, Co +0.108. That splits what two elements cause together equally between them, and would add up to the first part if second order were exact.", "Orbital moments are means over a site's atoms, projected on orthogonalised (Löwdin) atomic orbitals, in second variation, and positive where parallel to the atom's spin.", "The dipolar part is summed over the spin density of the run without spin–orbit coupling. It leaves out each atom's field on itself, taking an atom to be all the points that lie nearest to it.", "In its projected form, r²SCAN sees the spin density only along the direction that is being tested, so a tilt of the spins away from that direction has no exchange field. Symmetry lets the spins cant when they lie along some of these directions. The projected form leaves out the energy of that canting, which can exceed the whole anisotropy, and reverse its sign.", "The finest k-mesh has 3,456 points. The directions' energies are summed on it by tetrahedra, which have no smearing but converge more slowly with the k-mesh. The density, the spin and orbital moments and the elements' shares have a Gaussian smearing of 0.1 eV. The PAW data and the cutoff, of 561 eV, are the defaults of the DFT code.", "The remaining notes are on the crystal's structure and ground state.", "The crystal's relaxation began in space group C2/m with 9 atoms in the primitive cell, and ended within 0.03 Å of the higher symmetry of space group Fmmm."]}, "run_times": {"this_property": ["r²SCAN single point (9 atoms, 432 k-points, spin-polarised): 48 s on 8 vCPUs (Intel Xeon).", "NumPy and SciPy, dipolar sum over the spin density: 6 s on 8 vCPUs (Intel Xeon).", "r²SCAN single point with force-theorem magnetic anisotropy, continued from the converged state (9 atoms, 432 k-points, 3,456-point k-mesh for the non-self-consistent bands, spin-polarised): 8.8 min on 8 vCPUs (Intel Xeon).", "Together these used 77 vCPU-minutes."]}}